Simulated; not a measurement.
{"formula": "CuInTe2", "space_group": "I-42d", "property": "the elastic constants, and the bulk, shear and Young's moduli, in HSE06", "method": {"name": "small strains in HSE06, starting from the crystal as relaxed in HSE06", "program": "dft", "run_in": "HSE06", "as_run": ["The DFT code strained the relaxed crystal in HSE06. Its stresses are corrected for a coarse k-mesh by runs of r²SCAN."], "in_general": "The crystal is relaxed in HSE06, with D3 dispersion if its ground state is in HSE06+D3 or has layers, chains or molecules, and strained slightly along each independent direction, in its magnetic order. Each cell's atoms are relaxed on a coarse k-mesh, and r²SCAN's change of stress on a fine one corrects for that, except in magnetic, correlated or nearly gapless insulators. The moduli are Hill's means at 0 K. The DFT code relaxes the crystal and each strained cell's atoms, and gives the stresses. Our own scripts combine them and fit the constants."}, "notes": ["The DFT code strained the relaxed crystal in HSE06. Its stresses are corrected for a coarse k-mesh by runs of r²SCAN."], "structure": {"cell": {"a": 6.248, "c": 12.533}, "sites": [["Cu", "4a", 0, 0, 0], ["In", "4b", 0, 0, 0.5], ["Te", "8d", 0.2223, 0.25, 0.125]], "relaxed_in": "HSE06", "starting_structure": "a measured one from the Crystallography Open Database"}, "values": {"bulk_modulus_in_HSE06_in_GPa": 46, "shear_modulus_in_HSE06_in_GPa": 22, "Young's_modulus_in_HSE06_in_GPa": 56}, "notes_on_the_results": {"notes": ["Elastic constants in GPa (atoms relaxed under strains of about 1%, x along a and y in the plane of a and b): C₁₁ = 64.1, C₁₂ = 37.2, C₁₃ = 37.1, C₃₃ = 64.6, C₄₄ = 29.4, C₆₆ = 29.4.", "A polycrystal, by Hill's mean: bulk modulus 46.2 GPa, shear modulus 21.5 GPa, Young's modulus 55.9 GPa, Poisson's ratio 0.30.", "Held at the hybrid's lattice and not its own, and with its atoms relaxed, r²SCAN gives a bulk modulus of 47.0 GPa and a shear modulus of 21.8 GPa."]}, "run_times": {"this_calculation": ["r²SCAN relaxation in a fixed cell for the elastic constants, 5 runs (8 atoms, 11×11×11 k-mesh): from 1.8 min to 7.1 min (both of those: 5 steps) on 16 vCPUs (AMD EPYC), summing to 19 min.", "HSE06 relaxation in a fixed cell for the elastic constants, 4 runs (8 atoms, 32 k-points): from 1.8 min (3 steps) to 8.3 min (4 steps) on 16 vCPUs (AMD EPYC), summing to 18 min.", "r²SCAN single point for the elastic constants, 4 runs (8 atoms, 32 k-points): 6 to 7 s each on 4 vCPUs (AMD EPYC), summing to 26 s.", "r²SCAN single point for the elastic constants, 4 runs (8 atoms, 11×11×11 k-mesh): 23 to 49 s each on 16 vCPUs (AMD EPYC), summing to 2.2 min.", "Together these used 11 vCPU-hours."]}}